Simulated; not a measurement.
{"formula": "Li4TaNb3O12", "space_group": "R3", "property": "surface energy and band edges", "of": {"face": "(0 1 -1 2)", "terminations": ["half a plane of O, with 2 Li at 0.26 Å, 2 O at 0.60 Å and TaNb at 1.18 Å beneath it as cut", "half a plane of O, with 2 O at 0.47 Å and 2 Nb at 0.94 Å beneath it as cut"]}, "method": {"name": "r²SCAN on a slab, with HSE06 for the band edges that are marked so", "program": "dft", "known_error": "We haven't tested such a face's values against measurement."}, "notes": ["The cut leaves half of one plane on each side, and a face that ends in a whole plane can have very different values.", "The cut breaks 12.0 Li–O (2.04 to 2.26 Å), 10.0 Nb–O (1.88 to 2.12 Å) and 2.0 Ta–O (2.11 Å) bonds per nm², for the two new faces together.", "The slab's two sides differ, so its energy and stress are their means, and any pair of numbers is in the order of the terminations.", "The slab is bare and stoichiometric. A learned potential (PET-OMat) chose its cut and starting positions, from which r²SCAN relaxed it, with its middle held. A reconstruction may have been missed.", "The values leave out spin–orbit coupling.", "The remaining notes are on the crystal's structure and ground state.", "In a wide-gap oxide of Ti, V, Nb, Ta, Mo or W, the gap in r²SCAN is typically 0 to 15% below the measured edge of absorption, by our tests."], "caution": "Some of these results are doubtful; see the notes after them.", "values": {"mean_surface_energy_J_per_m2": 1.44, "ionisation_energy_eV": null, "electron_affinity_eV": null, "mean_tensile_surface_stress_averaged_over_directions_N_per_m": -1.1, "outer_atoms_move_out_from_slab_middle_A": [{"O": -0.22}, {"O": 0.49}]}, "structure": {"cell": {"a": 5.137, "c": 27.725}, "sites": [["Li", "3a", 0, 0, 0], ["Li", "3a", 0, 0, 0.248], ["Li", "3a", 0, 0, 0.4984], ["Li", "3a", 0, 0, 0.7486], ["Ta", "3a", 0, 0, 0.3573], ["Nb", "3a", 0, 0, 0.1076], ["Nb", "3a", 0, 0, 0.6077], ["Nb", "3a", 0, 0, 0.8577], ["O", "9b", 0.0099, 0.3783, 0.4732], ["O", "9b", 0.0105, 0.6318, 0.723], ["O", "9b", 0.0101, 0.6316, 0.2232], ["O", "9b", 0.0108, 0.3799, 0.9732]], "relaxed_in": "r²SCAN", "starting_structure": "an ordered model of a disordered alloy, made by putting other elements into a structure from the Materials Project or the Crystallography Open Database and relaxing it with the learned potential PET-OMat", "slab": {"atoms": 200, "thickness_A": 21.2, "surface_cell": {"a": 9.71, "b": 10.27, "gamma": 90.0}}}, "ground_state": {"method": "r²SCAN", "program": "dft", "energy_above_hull_meV_per_atom": 1, "magnetic_order": "none"}, "notes_on_the_results": {"notes": ["Once relaxed, the slab seems to have an electric field inside, which tilts its levels from one face to the other. So its levels are unreliable, and aren't given as values.", "Relaxing moves Li atoms by up to 2.6 Å, so the values are of a face that has rearranged, and may no longer end as it was cut.", "Another cut of this face gives 1.48 J/m², as the mean of its two sides."]}, "run_times": {"this_property": ["The learned potential PET-OMat, first guess at the structure, which DFT may not use (20 atoms): 8 s on 4 vCPUs (AMD EPYC).", "The learned potential PET-OMat, screening and relaxations of candidate slabs, 7 runs: from 10 s (at most 128 atoms) to 15 min (at most 128 atoms, 14 faces) on 16 vCPUs, summing to 38 min.", "r²SCAN single point, 28 runs: from 15 s (40 atoms, 36 k-points) to 9.5 min (200 atoms, 36 k-points, cell with vacuum) on 16 vCPUs (AMD EPYC), summing to 57 min.", "r²SCAN single point, 5 runs (20 atoms): from 17 s (56 k-points) to 29 s (90 k-points) on 4 vCPUs (AMD EPYC), summing to 1.8 min.", "r²SCAN relaxation in a fixed cell, 8 runs (4 k-points, cell with vacuum): from 56 s (100 atoms, 9 steps) to 9.3 min (220 atoms, 21 steps) on 16 vCPUs (AMD EPYC), summing to 24 min.", "r²SCAN single point with band energies, 4 runs (cell with vacuum): from 3.5 min (140 atoms, 9 k-points, bands at 17 k-points) to 5.7 min (220 atoms, 4 k-points, bands at 14 k-points) on 16 vCPUs (AMD EPYC), summing to 17 min.", "r²SCAN single point with band energies (20 atoms, 32 k-points, bands at 1 k-point): 7 s on 4 vCPUs (AMD EPYC).", "HSE06 single point with band energies (20 atoms, 32 k-points, bands at 6 k-points): 30 s on 16 vCPUs (AMD EPYC).", "HSE06 single point, 4 runs (cell with vacuum): from 22 min (100 atoms, 4 k-points) to 77 min (140 atoms, 3 k-points) on 32 vCPUs, summing to 3.2 h.", "Together these used 140 vCPU-hours.", "These runs were for 8 cuts of its faces together."]}}